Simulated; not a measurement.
{"formula": "Sr2MgCu4Ga3", "space_group": "P-4m2", "property": "relaxed structure and formation energy", "method": {"name": "r²SCAN", "program": "dft", "known_error": "On alloys and other crystals with few anions or none in our tests, it missed measured formation enthalpies by 0.05 eV per atom and volumes by 1.5% on average. Its competing phases and elements may have used any of our builds. Put on one zero, their energies agreed within 0.13 meV per atom in nine of ten, but about one magnetic run in fifty ended in another state."}, "notes": ["A learned potential took the relaxation's first steps, and DFT finished it. No distortion of lower symmetry was looked for, except any that an order of spins or orbitals brings, so the crystal may be unstable against one.", "The hull is built from a list of measured and predicted phases of these elements, in the same method. Most of those were relaxed by a learned potential and then loosely by DFT, which in a few left the potential's cell as it was.", "In our tests the cohesive energies of 22 transition metals missed by 0.4 eV per atom on average, and a compound carries its elements' errors in proportion.", "The states at the Fermi level are averaged over about 0.1 eV.", "A label such as Cu1 counts that element's sites, in the structure's order.", "The formation energy is relative to fcc Sr (ferromagnetic in r²SCAN, unlike the real metal; the moments lower that metal by about 8 meV per Sr atom), hcp Mg, fcc Cu and α-Ga.", "Our list of phases has no other structure of this formula, so none was compared."], "values": {"formation_energy_eV_per_atom": -0.252, "energy_above_hull_meV_per_atom": 78, "cohesive_energy_eV_per_atom": 3.19, "band_gap_eV": 0.0, "states_at_fermi_level_per_eV_per_atom": 0.53, "unenhanced_sommerfeld_coefficient_mJ_per_K2_per_mol_of_atoms": 1.24, "density_g_per_cm3": 5.66, "volume_Å3_per_atom": 19.45, "magnetic_order": "none", "dimensions_of_bonding": 3, "is_polar": false, "nearest_neighbours_Å": {"Cu–Ga": 2.47, "Mg–Cu": 2.62, "Sr–Cu": 3.28}, "neighbours": {"Sr": "8 Cu (4 at 3.28 and 4 at 3.31 Å), 6 Ga (4 at 3.32 and 2 at 3.48 Å) and 2 Mg at 3.48 Å", "Mg": "4 Cu at 2.62 Å, 4 Ga at 3.06 Å and 4 Sr at 3.48 Å [distorted cuboctahedron]", "Cu1 and Cu2": "4 Ga at 2.47 Å, 4 Cu at 3.06 Å and 4 Sr at 3.28 Å", "Cu3": "3 Ga (1 at 2.52 and 2 at 2.62 Å), 2 Mg at 2.62 Å and 4 Sr at 3.31 Å", "Ga1": "4 Cu at 2.62 Å, 4 Mg at 3.06 Å and 4 Sr at 3.48 Å [distorted cuboctahedron]", "Ga2": "5 Cu (4 at 2.47 and 1 at 2.52 Å) and 4 Sr at 3.32 Å"}, "shortest_distances_of_other_pairs_Å": {"Ga–Ga": 3.88}, "lowest_mixture_of_other_formulas": [{"formula": "SrCu2Ga", "space_group": "R-3m", "share_of_atoms": 0.4, "formation_energy_eV_per_atom": -0.279, "structure_is_from": "the Materials Project"}, {"formula": "MgCu2", "space_group": "Fd-3m", "share_of_atoms": 0.3, "formation_energy_eV_per_atom": -0.126, "structure_is_from": "the Materials Project"}, {"formula": "SrGa2", "space_group": "P6/mmm", "share_of_atoms": 0.3, "formation_energy_eV_per_atom": -0.602, "structure_is_from": "the Materials Project"}], "energy_above_that_mixture_meV_per_atom": 78}, "structure": {"cell": {"a": 4.331, "c": 10.367}, "sites": [["Sr", "2g", 0, 0.5, 0.2625], ["Mg", "1a", 0, 0, 0], ["Cu", "1c", 0.5, 0.5, 0.5], ["Cu", "1d", 0, 0, 0.5], ["Cu", "2g", 0, 0.5, 0.8581], ["Ga", "1b", 0.5, 0.5, 0], ["Ga", "2g", 0, 0.5, 0.6146]], "relaxed_in": "r²SCAN", "before_relaxation": {"source": "a calculated one from the Alexandria database", "space_group": "P-4m2", "cell": {"a": 4.326, "c": 10.689}, "sites": [["Sr", "2g", 0, 0.5, 0.2631], ["Mg", "1a", 0, 0, 0], ["Cu", "1c", 0.5, 0.5, 0.5], ["Cu", "1d", 0, 0, 0.5], ["Cu", "2g", 0, 0.5, 0.8562], ["Ga", "1b", 0.5, 0.5, 0], ["Ga", "2g", 0, 0.5, 0.6178]]}}, "notes_on_the_results": {"notes": ["No lower state came from starting with parallel spins."]}, "run_times": {"relaxation_and_ground_state": ["The learned potential PET-MAD, first guess at the structure, which DFT may not use (10 atoms): 13 s on 4 vCPUs (AMD EPYC).", "r²SCAN single point, 5 runs (10 atoms): from 23 s (64 k-points, spin-polarised) to 57 s (432 k-points) on 4 vCPUs (Intel Xeon), summing to 3.3 min.", "r²SCAN relaxation (10 atoms, 196 k-points, 4 steps): 34 s on 4 vCPUs (Intel Xeon).", "r²SCAN relaxation (10 atoms, 432 k-points, 6 steps): 49 s on 16 vCPUs (Intel Xeon).", "r²SCAN single point with band energies (10 atoms, 256 k-points, bands at 115 k-points): 11 s on 16 vCPUs (Intel Xeon).", "Together these used 32 vCPU-minutes."]}}